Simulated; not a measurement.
{"film": "amorphous Al₃O₃N", "guest": "In", "charge": "+1", "method": "Plane-wave PAW DFT in our DFT code, at Γ, in fixed periodic cells with one added atom of the guest. Many starts were proposed by a learned potential, and r²SCAN found every structure here, with a cutoff of 330 eV, coarse grids and a held total spin. Energies are single points at those structures, with a free spin and the program's search for lower electronic states, in r²SCAN, r²SCAN+rVV10 and PBEsol at 570 eV, and in HSE06 and DD-PBE0 at 510 eV. (The cutoffs are smooth, and the program's warnings quote their upper ends, 10% higher.) Another method may prefer another site, spin or path than r²SCAN's. DD-PBE0 is PBE0 with 1/ε∞ of exact exchange, here 0.31. A full shell with a wide gap was tested for a magnetic state only in r²SCAN. There is no spin–orbit coupling, and no thermal or zero-point term. A cell's highest filled and lowest empty Kohn–Sham levels are given where they lie at the guest, shifted for its images, which can put them outside the gap.", "cells": "The film is modelled by 6 periodic cells, with no surface, which were chosen from 12 for a low energy and a wide gap. First the learned potential PET-MAD-S 1.6 quenched them from the melt at a median rate of about 60 K/ps, with springs to keep hot anions from pairing. r²SCAN, in an earlier build of our DFT code, then aged each by keeping whichever of over 100 local disturbances lowered it, and r²SCAN+rVV10 relaxed it to zero stress. This record uses 2 of them.", "check_against_measurements": "This film and charge haven't been checked. In the method's main check, which it missed, singly charged ions' barriers in SiO₂ and As₂Se₃ were about a quarter too low. Six looser comparisons were from 56% too low to 31% too high, and four disputed or doubtful measurements were missed by factors of 2 to 9.", "known_errors": "Cells' barriers scatter by a median 21% of their mean. A missed chain leaves a barrier too high, and a missed site too low. Searched twice as hard from another seed, 11 barriers under 2.8 eV moved by a mean of 7% (37% at worst). Higher ones are usually too high: 11 moved by a mean of 12% (39% at worst), mostly downwards. The RPA, at r²SCAN's structures, differed from 113 full shells' barriers by a mean of 4%, and VASP's r²SCAN from 14 barriers by 1%. In cells four times as large, 9 barriers at charge +1 moved by a mean of 1.4%, and 3 other saddles weren't found again. Real films have rarer and deeper traps, and other defects, than a few small cells do.", "film_alone": {"atoms_in_a_cell": {"Al": 48, "N": 16, "O": 48}, "density_g_per_cm3": 3.19, "r²SCAN_permittivity_at_Γ_as_a_median_of_three_cells": {"static": 8.93, "optical": 3.19}, "gap_at_Γ_eV": {"r²SCAN": 3.8, "r²SCAN+rVV10": 3.74, "PBEsol": 3.14, "HSE06": 4.7, "DD-PBE0": 5.99}}, "definitions": "A cell's barrier is the highest top on the lowest chain of hops found that takes the guest from its lowest site to a site at least 10 Å away, and counts from the lowest site. The search, in r²SCAN, pulled the guest from the low sites in many directions, ran elastic bands between some of them, converged the saddles that mattered, and relaxed to both sides of each. The other methods were run only at the first site and r²SCAN's one or two highest tops, so they can miss their own highest. It's that atom's own barrier, with no field and no other defect. The charge is the whole cell's, and the barrier has no correction for its images. The film's strain energy is that of its atoms as they stand, with the guest taken away, over the untouched film. Its lasting change compares the last site with the first, each emptied and relaxed. Two of the film's atoms count as bonded up to 0.33 Å over their covalent radii's sum, unless both are Si, Ge, B or P and they share two or more N, O or C neighbours. A bond is listed as broken or made only if their distance also changes by over 0.5 Å, and a metal's contacts with metals, Si or Ge aren't listed.", "this_charge's_mean_energy_over_the_stablest_at_mid-gap_eV": {"r²SCAN": 0.0, "HSE06": 0.0}, "mean_barrier_eV": {"r²SCAN": 3.74, "r²SCAN+rVV10": 3.78, "PBEsol": 3.62, "HSE06": 3.64, "DD-PBE0": 3.62}, "methods_spread_percent_of_r²SCAN's": 4, "methods_agree_on_the_cells'_order": true, "rates": {"about": "log₁₀ of the rate a second of such a move, from each method's mean barrier, with an assumed prefactor of 10¹³ a second, no field, and the film and the charge unchanged. An error of 0.2 eV is 1.5 powers of ten at 400 °C.", "100 °C": {"r²SCAN": -37.5, "r²SCAN+rVV10": -38.1, "PBEsol": -35.9, "HSE06": -36.2, "DD-PBE0": -35.9, "r²SCAN's_slowest_and_fastest_cells": [-45.6, -29.5]}, "400 °C": {"r²SCAN": -15.0, "r²SCAN+rVV10": -15.3, "PBEsol": -14.1, "HSE06": -14.3, "DD-PBE0": -14.1, "r²SCAN's_slowest_and_fastest_cells": [-19.5, -10.5]}}, "by_cell": {"cell 1": {"search": "6 paths that a learned potential proposed, 257 pulls and 13 bands met 85 sites and 26 converged saddles, in 8,559 force calls, of which the last 4,722 gained little or nothing.", "barrier_eV": {"r²SCAN": 4.34, "r²SCAN+rVV10": 4.38, "PBEsol": 4.11, "HSE06": 4.17, "DD-PBE0": 4.15}, "r²SCAN": {"lowest_site": {"film's_bonds_changed": {"broken": {"Al–N": 2, "Al–O": 1}, "made": {"Al–O": 2}}, "neighbours_Å": "N 2.11, O 2.32, O 2.38, Al 2.68", "guest's_Bader_charge_e": 0.71, "cell's_moment_μB": 0, "highest_filled_level": {"over_the_film's_valence_edge_eV": 0.12, "share_on_the_guest": 0.31}, "film's_strain_energy_eV": 3.6, "atoms_within_3.6_Å_of_the_guest_xyz": "N -0.29 1.94 0.79; O -1.77 -0.39 -1.46; O -1.41 -1.01 1.62; Al 2.19 -0.40 -1.48; O 0.84 -2.01 1.88; O 1.28 0.55 2.52; Al -0.58 -0.58 -2.76; O 1.00 0.21 -2.74; O 2.34 1.51 -1.03; Al -0.06 -0.68 2.96; Al -0.74 -2.66 1.29; Al 1.11 2.21 1.91; O -0.57 -3.25 -0.40; Al -0.20 3.36 -0.34; Al -1.59 2.10 2.13; O -3.01 1.23 1.47"}, "highest_top": {"distance_from_the_lowest_site_Å": 3.0, "film's_bonds_changed_since_then": {"broken": {"Al–N": 2, "Al–O": 4}, "made": {"Al–N": 2, "Al–O": 3}}, "neighbours_Å": "N 2.06, N 2.22, Al 2.50, Al 2.75", "guest's_Bader_charge_e": 0.5, "cell's_moment_μB": 0, "highest_filled_level": {"over_the_film's_valence_edge_eV": 0.52, "share_on_the_guest": 0.27}, "film's_strain_energy_eV": 6.14, "atoms_within_3.6_Å_of_the_guest_xyz": "N -1.90 0.19 -0.78; N 1.20 1.86 -0.05; Al 2.08 -0.58 1.26; Al 0.99 -2.43 -0.83; Al -1.67 -1.31 -1.89; N 0.15 -1.65 -2.32; Al -0.37 2.93 -0.06; O -0.30 -2.97 0.18; N 1.39 0.42 2.64; O -0.03 1.16 -2.79; O 2.38 -1.88 0.06; Al 1.30 2.10 1.79; Al -2.88 1.26 0.33; Al -2.01 1.16 -2.42; O -0.21 3.03 1.66; Al 0.83 -0.26 -3.37; O -2.49 1.49 2.04; O -2.17 2.80 -0.24"}, "hops": [{"top_eV": 2.22, "neighbours_at_the_top_Å": "O 2.21, O 2.27, O 2.34, N 2.41, Al 2.60", "next_site_eV": 1.45, "neighbours_there_Å": "O 2.20, O 2.33, N 2.50, N 2.73", "guest_moves_Å": 2.6, "film's_largest_move_Å": 1.8, "lesser_sites_passed": 2}, {"top_eV": 4.34, "neighbours_at_the_top_Å": "N 2.06, N 2.22, Al 2.50, Al 2.75", "next_site_eV": 0.38, "neighbours_there_Å": "N 2.21, O 2.24, N 2.44, O 2.62, Al 2.64", "guest_moves_Å": 4.2, "film's_largest_move_Å": 2.3, "lesser_sites_passed": 3}, {"top_eV": 2.64, "neighbours_at_the_top_Å": "N 2.26, O 2.37, O 2.40, N 2.49, O 2.62, Al 2.75, Al 2.75", "next_site_eV": 2.18, "neighbours_there_Å": "N 2.20, O 2.30, O 2.65, Al 2.73, Al 2.78, Al 3.02", "guest_moves_Å": 0.7, "film's_largest_move_Å": 1.8}, {"top_eV": 3.1, "neighbours_at_the_top_Å": "O 2.27, O 2.43, Al 2.63, O 2.65, Al 2.79, Al 2.85", "next_site_eV": 2.33, "neighbours_there_Å": "O 2.03, O 2.24, O 2.28, O 2.40, Al 2.53, O 2.67", "guest_moves_Å": 4.7, "film's_largest_move_Å": 1.4, "lesser_sites_passed": 3}, {"top_eV": 3.86, "neighbours_at_the_top_Å": "N 2.17, O 2.22, O 2.36, O 2.60, Al 2.73, Al 2.78", "next_site_eV": 1.98, "neighbours_there_Å": "O 2.14, O 2.19, O 2.20, Al 2.53", "guest_moves_Å": 2.3, "film's_largest_move_Å": 2.8, "lesser_sites_passed": 5}, {"top_eV": 3.22, "neighbours_at_the_top_Å": "O 2.21, O 2.21, N 2.34, O 2.62, O 2.63", "next_site_eV": 1.6, "neighbours_there_Å": "O 2.22, O 2.27, O 2.50, N 2.55, Al 2.60", "guest_moves_Å": 2.6, "film's_largest_move_Å": 0.9, "lesser_sites_passed": 1}], "film's_bonds_changed_at_the_end": {"broken": {"Al–O": 7}, "made": {"Al–O": 5, "Al–N": 2}}, "lasting_change_in_the_film_eV": -0.73}}, "cell 2": {"search": "8 paths that a learned potential proposed, 233 pulls and 9 bands met 109 sites and 36 converged saddles, in 9,772 force calls, of which the last 4,834 gained little or nothing.", "barrier_eV": {"r²SCAN": 3.14, "r²SCAN+rVV10": 3.18, "PBEsol": 3.13, "HSE06": 3.11, "DD-PBE0": 3.08}, "r²SCAN": {"lowest_site": {"film's_bonds_changed": {"broken": {"Al–N": 1, "Al–O": 1}, "made": {"Al–O": 4, "Al–N": 1}}, "neighbours_Å": "O 2.42, N 2.71, Al 2.93, Al 2.99", "guest's_Bader_charge_e": 0.77, "cell's_moment_μB": 0, "highest_filled_level": {"over_the_film's_valence_edge_eV": 0.51, "share_on_the_guest": 0.39}, "film's_strain_energy_eV": 0.95, "atoms_within_3.6_Å_of_the_guest_xyz": "O -0.16 0.34 -2.39; O 2.62 -0.56 0.07; N 0.33 2.54 0.88; O -1.69 -1.75 1.46; O 1.06 -1.95 1.83; O -1.94 1.93 -0.89; Al -1.86 0.65 -2.14; Al -0.08 -2.82 0.79; Al -0.05 1.67 2.48; O -2.77 -0.50 -1.07; O 1.33 0.52 2.75; O -1.70 1.05 2.42; O 1.48 -1.84 -2.12; Al -0.49 3.04 -0.83; Al 2.50 -0.61 1.96; Al 1.37 -0.27 -2.98; Al -2.54 -2.10 -0.12; N -1.07 -3.06 -0.78; Al 1.97 2.84 0.13; O 1.25 2.89 -1.50; Al 2.63 -2.31 -0.59"}, "highest_top": {"distance_from_the_lowest_site_Å": 4.8, "film's_bonds_changed_since_then": {"broken": {"Al–O": 7, "Al–N": 1}, "made": {"Al–N": 1, "Al–O": 3}}, "neighbours_Å": "O 2.20, N 2.25, O 2.31, O 2.57, Al 2.88, Al 3.16", "guest's_Bader_charge_e": 0.82, "cell's_moment_μB": 0, "highest_filled_level": {"over_the_film's_valence_edge_eV": 1.56, "share_on_the_guest": 0.32}, "lowest_empty_level": {"over_the_film's_valence_edge_eV": 3.26, "share_on_the_guest": 0.26}, "film's_strain_energy_eV": 3.46, "atoms_within_3.6_Å_of_the_guest_xyz": "O 0.48 -0.88 -1.96; N 1.86 1.26 -0.06; O -0.90 1.86 1.04; O -0.15 -2.54 0.30; Al 0.50 2.60 0.28; Al -0.55 -2.25 -1.59; O -1.05 -0.40 2.61; Al -1.34 -1.91 1.68; Al -2.36 0.78 1.54; O -2.60 -1.13 0.79; Al 3.07 -0.16 0.09; Al -1.07 1.95 -2.24; Al 1.90 2.00 -1.85; N 0.36 2.96 -1.55; Al 1.54 -2.92 1.00; Al 1.96 -0.69 -2.80; O -2.27 -1.99 -1.80; N 2.87 -1.65 1.23; O -2.02 0.52 -2.93"}, "hops": [{"top_eV": 0.82, "neighbours_at_the_top_Å": "O 2.50, O 2.51, O 2.60, O 2.67, Al 2.93, Al 3.06", "next_site_eV": 0.32, "neighbours_there_Å": "O 2.23, O 2.42, O 2.62, Al 2.93", "guest_moves_Å": 0.8, "film's_largest_move_Å": 1.2}, {"top_eV": 0.97, "neighbours_at_the_top_Å": "O 2.19, O 2.43, O 2.52, Al 2.93, Al 2.97", "next_site_eV": 0.4, "neighbours_there_Å": "O 2.12, O 2.25, N 2.54, O 2.55, Al 2.58, Al 2.89", "guest_moves_Å": 0.5, "film's_largest_move_Å": 1.3}, {"top_eV": 1.07, "top_is": "the highest point of a pull or a band, as no saddle converged", "neighbours_at_the_top_Å": "O 2.18, O 2.30, O 2.37, Al 2.71, Al 3.04, Al 3.07", "next_site_eV": 0.68, "neighbours_there_Å": "O 2.25, O 2.33, O 2.51, Al 2.74, Al 2.96, Al 3.05", "guest_moves_Å": 0.6, "film's_largest_move_Å": 2.0}, {"top_eV": 2.48, "neighbours_at_the_top_Å": "O 2.31, O 2.34, O 2.34, O 2.44, O 2.46, Al 2.57", "next_site_eV": 2.0, "neighbours_there_Å": "O 2.13, O 2.45, N 2.49, Al 2.64, O 2.65, Al 2.79", "guest_moves_Å": 4.0, "film's_largest_move_Å": 1.9, "lesser_sites_passed": 2}, {"top_eV": 3.14, "neighbours_at_the_top_Å": "O 2.20, N 2.25, O 2.31, O 2.57, Al 2.88, Al 3.16", "next_site_eV": 0.61, "neighbours_there_Å": "O 2.22, O 2.32, O 2.58, N 2.71, Al 2.79, Al 2.98", "guest_moves_Å": 3.4, "film's_largest_move_Å": 2.0, "lesser_sites_passed": 5}, {"top_eV": 2.87, "neighbours_at_the_top_Å": "O 2.17, O 2.39, O 2.43, O 2.44, Al 2.58, N 2.62, Al 2.74", "next_site_eV": 0.0, "neighbours_there_Å": "O 2.42, N 2.71, Al 2.93, Al 2.99", "guest_moves_Å": 4.4, "film's_largest_move_Å": 1.3, "lesser_sites_passed": 4}], "film's_bonds_changed_at_the_end": "none", "lasting_change_in_the_film_eV": 0.0}}}, "run_times": ["further relaxations at one charge, in r²SCAN at the searches' cutoff, in our DFT code, 2 runs (113 atoms): 1,106 to 1,317 s each on 8 vCPUs (Intel Xeon).", "a stretch of the search for hops, in r²SCAN at the searches' cutoff, in our DFT code, 5 runs (113 atoms): 5 to 7,744 s each on 16 vCPUs (AMD EPYC, Intel Xeon).", "searches for saddles and their ends with a learned potential, and not DFT, 4 runs (113 atoms): 241 to 604 s each on one shared H100.", "saddles from proposed paths, in r²SCAN at the searches' cutoff, in our DFT code, 2 runs (113 atoms): 3,644 to 3,958 s each on 8 vCPUs (Intel Xeon).", "single points in r²SCAN, with the search for lower states, in our DFT code, 8 runs (112 to 113 atoms): 80 to 530 s each on 8 vCPUs (AMD EPYC, AMD EPYC 9755, Intel Xeon).", "single points in r²SCAN, then r²SCAN+rVV10, then PBEsol, with the search for lower states, in our DFT code, 4 runs (113 atoms): 68 to 260 s each on 8 vCPUs (AMD EPYC, Intel Xeon).", "single points in HSE06, then DD-PBE0, with the search for lower states, in our DFT code, 4 runs (113 atoms): 14 to 21 s each on one H100.", "relaxations of the film with the guest taken out, in r²SCAN at the searches' cutoff, in our DFT code, 2 runs (112 atoms): 164 to 165 s each on 4 vCPUs (AMD EPYC 9755)."]}